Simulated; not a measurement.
{"formula": "Y2FeNi3Ge4", "space_group": "P-4m2", "property": "plasma frequency and Fermi velocity", "method": {"name": "r²SCAN", "program": "The DFT code and BoltzTraP2 26.3.1", "known_error": "In our tests on 28 metals, its plasma frequencies missed the measured ones by 13% in the median and were mostly too high, most of all in the magnets Fe and FeSn, at 1.7 and 2.6 times the measured."}, "notes": ["BoltzTraP2 interpolated the bands from 1071 irreducible k-points. The sums over the Fermi surface are at 300 K, without spin–orbit coupling. The plasma frequency is Drude's, unscreened. All electrons are taken to have one mean free path λ, which isn't calculated. Correlations that make electrons heavier are left out.", "These are the figures of the magnetic order that is given, and can change much with that order.", "The remaining notes are on the crystal's structure and ground state.", "r²SCAN puts the magnetic metals Cr, Fe and Co too low in energy beside many of their compounds, so one that has been made can seem unstable, most of all where that element is among its competing phases.", "r²SCAN can give a metal moments that are too large, or that the real one lacks, and can choose the wrong order."], "structure": {"cell": {"a": 4.037, "c": 9.815}, "sites": [["Y", "2g", 0, 0.5, 0.253], ["Fe", "1a", 0, 0, 0], ["Ni", "1b", 0.5, 0.5, 0], ["Ni", "2g", 0, 0.5, 0.6243], ["Ge", "1c", 0.5, 0.5, 0.5], ["Ge", "1d", 0, 0, 0.5], ["Ge", "2g", 0, 0.5, 0.8641]], "relaxed_in": "r²SCAN", "starting_structure": "a calculated one from the Alexandria database"}, "values": {"plasma_frequency_eV": 1.93, "rms_fermi_velocity_1e5_m_per_s": 2.44, "resistivity_times_mean_free_path_1e-16_ohm_m2": 36.6, "lowest_plasma_frequency_eV": 1.4, "highest_plasma_frequency_eV": 2.15, "resistivity_times_mean_free_path_along_best_axis_1e-16_ohm_m2": 30.6, "resistivity_times_mean_free_path_along_worst_axis_1e-16_ohm_m2": 60.2}, "ground_state": {"method": "r²SCAN", "program": "dft", "energy_above_hull_meV_per_atom": 20, "magnetic_order": "antiferromagnetic"}, "notes_on_the_results": {"notes": ["The plasma frequency is 2.15 eV in the ab plane and 1.40 along c, with a root mean square of 1.93. On their own k-mesh, these sums have 0.38 states per eV and atom at the Fermi level.", "The resistivity times λ is 30.6 × 10⁻¹⁶ Ω m² in the ab plane and 60.2 along c, with a harmonic mean of 36.6."]}, "run_times": {"this_property": ["r²SCAN single point with band energies, 12 runs (20 atoms, 288 k-points, spin-polarised): from 61 s (bands at 32 k-points) to 3.7 min (bands at 320 k-points) on 16 vCPUs (AMD EPYC), summing to 32 min.", "BoltzTraP2, band interpolation and Boltzmann transport, 5 runs (20 atoms, 16 bands): from 3 s (32 irreducible k-points) to 11 s (1,071 irreducible k-points) on 4 vCPUs (AMD EPYC), summing to 27 s.", "Together these used 8.7 vCPU-hours."]}}